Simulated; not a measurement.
{"formula": "Rb2PtC2", "space_group": "P-3m1", "property": "refractive index and optical absorption", "method": {"name": "r²SCAN with spin–orbit coupling, by independent particles, with the shift that would give HSE06's gap without the coupling, and without excitons, local fields or phonons", "program": "dft", "known_error": "In our tests it missed 15 measured gaps of compounds of Tl, Pb or Bi by 0.4 eV on average, mostly too low, and eight refractive indices were 4% too high."}, "notes": ["Each transition is smeared by 0.1 eV, which limits how well an onset is placed.", "The onsets share the error of HSE06's gap. In our tests on nine compounds of Pd, Pt or Ir without moments, none an oxide, fluoride or chloride, HSE06 missed the measured gap by 0.3 eV on average, either way.", "The remaining notes are on the crystal's structure and ground state.", "In an intermetallic compound, boride, carbide or silicide of a transition metal, the gap in r²SCAN can be too wide as well as too narrow.", "With spin–orbit coupling a gap in r²SCAN is usually too narrow, so it needn't be nearer the real one than the gap without."], "structure": {"cell": {"a": 5.397, "c": 5.207}, "sites": [["Rb", "2d", "1/3", "2/3", 0.281], ["Pt", "1a", 0, 0, 0], ["C", "2c", 0, 0, 0.3784]], "relaxed_in": "r²SCAN", "starting_structure": "a measured one from the Crystallography Open Database"}, "values": {"refractive_index_at_long_wavelengths": 2.44, "electronic_permittivity": 6.47, "refractive_index_at_589_nm": 3.01, "refractive_index_at_589_nm_by_polarisation": {"across c": 2.07, "along c": 4.9}, "birefringence_at_long_wavelengths": 1.498, "birefringence_at_589_nm": 2.839, "abbe_number": null, "onset_of_direct_absorption_at_1_per_μm_eV": 1.49, "onset_above_band_gap_eV": 0.0, "onset_of_direct_absorption_at_10_per_μm_eV": 1.94, "direct_absorption_at_589_nm_per_μm": 15, "efficiency_of_an_ideal_solar_cell_0.5_μm_thick_by_direct_absorption_percent": 32.0}, "ground_state": {"method": "r²SCAN", "program": "dft", "energy_above_hull_meV_per_atom": 0, "magnetic_order": "none"}, "notes_on_the_results": {"notes": ["Every transition is moved up by 0.55 eV, which without the coupling would make the least direct gap 1.79 eV, as in HSE06. The coupling narrows r²SCAN's least direct gap by 0.30 eV, to 0.94 eV, which the shift makes 1.49 eV. The band gap is taken as 1.49 eV too, since the change in r²SCAN's would leave the one in HSE06 at 1.50 eV, above that direct gap.", "Some polarisation reaches 1 per μm at 1.49 eV, and at 1.90 eV all of them do, a spread of 0.41 eV. By axis, it is first reached at 1.90 eV across c and 1.49 eV along c.", "Up to 8 eV, the mean ε₂, smoothed, has peaks of 11 at 2.4 eV, 4.1 at 4.4 eV and 2.8 at 6.4 eV.", "Light of 589 nm lies above the direct gap, so the index there is the real part of a complex one, which we haven't tested and which can change fast with the wavelength. The mean index doesn't rise from 656 nm to 486, where it is 2.90 and 2.50, so it has no Abbe number.", "The mean indices, the absorption, its onsets and the efficiency are from n and k averaged over the three principal polarisations, whose permittivities are the eigenvalues of the complex tensor. The electronic permittivity is the mean of those eigenvalues in the static limit, and so needn't be the mean index squared. At 589 nm the three polarisations have indices of 2.07, 2.07 and 4.90, and coefficients 4πk/λ of 1.7, 1.7 and 42 per μm. Where the polarisations differ much, a real film or powder can be far from their mean, depending on its grains' size and orientation.", "Sunlight (AM1.5G) offers 29.3 mA/cm² above the band gap of 1.49 eV, of which a film 500 nm thick on a mirror, with no reflection at its front, absorbs 29.1. With only the radiative loss of a perfect absorber with that gap, a film's efficiency would be 32.0%.", "Without the coupling, by the same functional and shift, absorption would reach 1 per μm at 1.79 eV, which is at its band gap of 1.79 eV; the spread between polarisations would be 0.30 eV; at 589 nm the absorption would be 24 per μm and the index 3.00; a film's efficiency would be 27.3%."]}, "run_times": {"this_property": ["r²SCAN single point, 2 runs (5 atoms): 4 s (5×5×5 k-mesh) and 6 s (336 k-points) on 4 vCPUs (AMD EPYC).", "HSE06 single point with band energies (5 atoms, 5×5×5 k-mesh, bands at 8 k-points): 11 s on 16 vCPUs (AMD EPYC).", "r²SCAN+SOC single point with band energies (5 atoms, 5×5×5 k-mesh, with a search for the band edges over many further k-points): 7 s on 16 vCPUs (AMD EPYC).", "r²SCAN+SOC single point with independent-particle optics (5 atoms, 336 k-points, 21,504-point k-mesh for the optics, 60 empty bands): 13 min on 32 vCPUs (Intel Xeon).", "r²SCAN single point with independent-particle optics (5 atoms, 336 k-points, 21,504-point k-mesh for the optics, 30 empty bands): 80 s on 16 vCPUs (AMD EPYC).", "r²SCAN single point with independent-particle optics (5 atoms, 144 k-points, 30 empty bands): 42 s on 4 vCPUs (AMD EPYC).", "Together these used 7.3 vCPU-hours."]}}